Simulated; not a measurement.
{"material": "amorphous SiO₂/largely crystalline HfO₂ with an oxide layer of 50% Al and 50% Ti, at 3.6×10¹⁴ cations/cm²", "family": "thinner and thicker dipole layers between amorphous silica and largely crystalline hafnia", "design": {"dopant": "Al", "codopant": "Ti", "share": 50, "cations": 4}, "added_cations_1e14_per_cm2": {"Al": 1.81, "Ti": 1.81}, "method": "Learned potentials made this structure. NEP89 quenched the two films, and PET-MAD relaxed them, and then, with every mass set to 25 u, melted the middle of the stack at 5000 K, held it at 3200 K for 4.5 ps, cooled it to 1400 K in 9 ps and then to 100 K, and relaxed it. r²SCAN at 500 eV (PAW, Γ point, dipole correction) then relaxed it for up to 12 steps, towards 0.12 eV/Å. Atoms tagged 0 stayed where the potentials put them, and those tagged 2 moved as one body. The undoped stacks' and crystalline oxides' values were calculated beforehand in the DFT code, with the same PAW files. A threshold shift is the vacuum step of a blank, which is the same stack with a layer of HfO₂, less this stack's. The blank's layer has as many cations as this one. What HSE06 adds to the blank is taken from a blank with eight. No cell was tested for whether bonds still join the silica to the hafnia.", "check_against_measurements": "At this dose the method failed its check. With La, Al and Y, mean shifts from the blank were 0.165 V off, where predicting no shift gives 0.166, though the three came out in the measured order. From the stack with no layer, which wasn't the check's zero, they were 0.05 V off. The measured values were interpolated or scaled from other doses, and the other elements and quantities are unchecked at this one. Measured with Al alone, in other stacks: +40 mV for each 10¹⁴/cm² (Suarez-Segovia et al., IEEE Electron Device Letters), and +0.12 V for 0.56 nm of its oxide (Zheng et al., IEEE Transactions on Electron Devices, 2022). Measured with Ti alone, in other stacks: about +0.25 V for 1 nm of its oxide (Maeng et al., Applied Physics Letters 96, 082905, 2010).", "limits": "There is no silicon channel, gate metal or fixed charge, and the layer was put at the interface by hand. The potentials have no explicit long-range electrostatics. PET-MAD's energies favour large dipoles more than r²SCAN's do, so it probably exaggerates differences between layers. The slab's free faces can set its gap. The melt's height is fixed by an assumed volume for each oxide, which the added thickness mostly repeats.", "note": "This is one small glass. Its step scatters from glass to glass by 0.6 to 1.2 V, depending on the layer, so only the mean of many is a prediction. A state's shares are as the DFT code divides it among the atoms, and another division would give other shares.", "zero_of_the_shifts": "The blank only adds HfO₂ to HfO₂, which should shift nothing, yet its vacuum step lies 0.21 ± 0.05 V from that of the stack with no layer, for an unknown cause. So the zero of these shifts is unsure by about that much, and those from the blank were mostly more negative than the measured ones.", "threshold_shift_of_all_cells_V": {"mean": 0.027, "standard_error": 0.071, "cells": 127, "mean_from_the_stack_with_no_layer": 0.244}, "r2SCAN": {"vacuum_step_hafnia_less_silica_eV": -2.912, "slab_gap_eV": 3.334, "highest_filled_state_shares": {"O": 0.96, "Si": 0.03, "Hf": 0.01, "Al": 0.01, "Ti": 0.0}, "lowest_empty_state_shares": {"O": 0.22, "Si": 0.01, "Hf": 0.06, "Al": 0.0, "Ti": 0.71}, "threshold_shift_V": 1.07, "largest_force_left_eV_per_angstrom": 0.107, "dopants": {"Al": {"effective_coordination_number": 3.91, "oxygen_bond_angstrom": 1.76, "share_of_its_oxygens_on_Si": 0.5, "share_of_its_oxygens_on_Hf": 0.38}, "Ti": {"effective_coordination_number": 4.07, "oxygen_bond_angstrom": 1.868, "share_of_its_oxygens_on_Si": 0.11, "share_of_its_oxygens_on_Hf": 0.78}}, "Si_O_Si_bridges": 44, "oxygens_on_one_Si": 8, "O_O_bonds": 0}, "structure_from_the_learned_potentials": {"cell_angstrom": [10.5, 10.5, 28.0], "elements": "O Si O Si O O O Si Si Si Si O O O O O O O Si O O O O O O O O Si Si O O O Si Si Si Si O O O O O Si O Si Si O O Si O O O Si Si Si O O Si O O O O O O O O O O Si Si O O Si O O O Hf Hf O O O O Hf Hf O O Hf O O O Hf Hf O Hf O O O O O O Hf Hf Hf O Hf Hf O O O O O O O O O Hf Hf Hf O O O O Hf Hf O O O Hf O O Hf O Hf Hf O Hf O O O O Hf O O O O O O Al Ti Al O O O O Ti O", "tags": "00011100100010000111001100100010110000110000111000011111110011111011111012211122112222122111112111222211121111111112222122222211112121212212222211111111111", "positions_angstrom": [[5.39, 8.342, 5.977], [2.246, 3.444, 6.061], [2.34, 6.485, 8.045], [2.716, 10.198, 13.224], [10.338, 4.815, 11.719], [2.983, 0.74, 14.463], [1.194, 2.421, 5.343], [0.856, 8.887, 6.559], [7.326, 3.815, 10.056], [4.861, 2.137, 6.675], [2.404, 6.354, 6.416], [0.125, 1.775, 7.668], [9.364, 9.503, 10.862], [1.341, 10.381, 6.122], [5.27, 7.155, 8.292], [6.27, 3.005, 6.687], [5.158, 4.375, 8.536], [4.079, 3.078, 10.61], [1.554, 1.812, 11.447], [8.542, 0.863, 12.805], [3.773, 2.955, 5.768], [7.704, 4.504, 8.571], [0.015, 2.086, 11.675], [3.065, 7.213, 12.329], [3.962, 6.274, 6.047], [1.108, 8.76, 8.157], [2.564, 8.233, 10.096], [6.443, 4.4, 7.54], [5.823, 9.786, 6.59], [7.312, 9.922, 6.002], [7.233, 10.426, 10.636], [1.628, 7.661, 5.821], [5.83, 5.281, 12.521], [9.631, 3.368, 11.976], [0.986, 2.712, 8.648], [5.941, 8.342, 9.148], [6.418, 5.698, 6.548], [5.719, 9.681, 8.219], [3.904, 9.586, 12.311], [3.879, 0.598, 18.148], [4.353, 1.982, 8.226], [0.433, 1.247, 6.165], [5.031, 0.62, 6.117], [8.786, 10.09, 6.554], [8.175, 10.043, 11.963], [5.119, 8.264, 10.542], [6.361, 6.762, 12.666], [1.553, 7.498, 9.058], [9.752, 8.802, 6.291], [9.444, 0.815, 5.702], [1.853, 4.984, 5.726], [3.209, 4.079, 11.506], [0.624, 5.097, 10.319], [3.677, 8.29, 11.301], [7.652, 9.028, 13.056], [2.311, 2.994, 12.301], [9.043, 1.649, 14.107], [6.438, 2.51, 9.707], [0.121, 3.906, 9.295], [8.699, 10.322, 8.17], [7.554, 8.217, 9.285], [6.546, 4.693, 11.187], [0.481, 6.544, 13.926], [0.39, 6.6, 9.763], [1.739, 1.884, 9.829], [2.088, 3.343, 7.66], [2.222, 4.97, 10.584], [8.29, 9.656, 9.609], [4.946, 2.957, 9.313], [8.542, 3.216, 10.84], [9.178, 3.207, 13.526], [5.295, 6.881, 6.69], [2.992, 6.851, 15.132], [7.806, 0.598, 22.653], [7.478, 9.348, 20.84], [4.73, 5.618, 18.598], [7.462, 0.888, 17.119], [0.939, 7.63, 18.959], [10.246, 0.603, 22.602], [4.949, 9.354, 20.643], [1.83, 0.385, 12.062], [2.058, 4.296, 16.945], [1.115, 4.098, 21.128], [2.555, 4.096, 22.655], [4.996, 7.602, 22.602], [8.951, 5.848, 22.228], [8.507, 2.739, 17.945], [7.806, 4.098, 22.657], [2.228, 2.348, 20.84], [10.37, 2.218, 18.48], [7.211, 7.425, 16.881], [2.903, 6.063, 17.863], [7.363, 4.081, 16.981], [6.338, 0.703, 19.015], [2.556, 0.597, 22.654], [7.992, 1.501, 15.319], [5.869, 7.486, 18.898], [8.29, 7.34, 15.273], [7.478, 2.349, 20.841], [3.7, 5.847, 22.229], [3.701, 9.346, 22.228], [6.365, 4.099, 21.13], [8.605, 4.616, 15.615], [9.98, 6.137, 18.526], [10.38, 9.386, 18.493], [2.228, 9.348, 20.84], [0.518, 6.095, 16.772], [6.65, 9.483, 17.09], [10.468, 1.084, 14.673], [0.559, 4.188, 18.773], [1.354, 2.216, 17.032], [6.082, 4.102, 19.016], [3.521, 3.774, 18.449], [5.83, 5.618, 16.853], [4.81, 2.269, 18.533], [1.114, 0.598, 21.129], [8.952, 2.348, 22.23], [10.246, 4.103, 22.599], [10.2, 2.355, 20.644], [8.974, 7.999, 18.099], [7.806, 7.598, 22.654], [1.116, 7.598, 21.126], [8.951, 9.348, 22.229], [2.555, 7.596, 22.652], [10.2, 9.357, 20.643], [10.199, 5.857, 20.643], [5.076, 9.496, 18.464], [8.141, 5.692, 17.978], [9.32, 0.42, 17.717], [2.213, 7.634, 16.808], [2.228, 5.846, 20.84], [1.487, 0.636, 15.741], [6.365, 7.598, 21.128], [0.902, 0.588, 19.118], [6.365, 0.597, 21.128], [3.689, 4.42, 15.822], [7.478, 5.847, 20.842], [10.247, 7.603, 22.599], [1.081, 9.41, 16.808], [3.701, 2.347, 22.23], [4.95, 2.354, 20.646], [4.996, 4.102, 22.601], [4.996, 0.599, 22.6], [4.949, 5.856, 20.645], [0.932, 4.115, 15.27], [6.05, 2.414, 16.938], [2.016, 7.344, 13.686], [10.234, 5.379, 15.07], [7.072, 7.688, 13.962], [1.837, 9.082, 14.036], [3.776, 8.54, 17.385], [4.225, 4.977, 12.344], [5.884, 4.768, 14.115], [4.753, 5.748, 15.178], [5.784, 7.462, 15.247]]}, "structure_after_r2SCAN": {"cell_angstrom": [10.5, 10.5, 28.0], "elements": "O Si O Si O O O Si Si Si Si O O O O O O O Si O O O O O O O O Si Si O O O Si Si Si Si O O O O O Si O Si Si O O Si O O O Si Si Si O O Si O O O O O O O O O O Si Si O O Si O O O Hf Hf O O O O Hf Hf O O Hf O O O Hf Hf O Hf O O O O O O Hf Hf Hf O Hf Hf O O O O O O O O O Hf Hf Hf O O O O Hf Hf O O O Hf O O Hf O Hf Hf O Hf O O O O Hf O O O O O O Al Ti Al O O O O Ti O", "tags": "00011100100010000111001100100010110000110000111000011111110011111011111012211122112222122111112111222211121111111112222122222211112121212212222211111111111", "positions_angstrom": [[5.39, 8.342, 5.977], [2.246, 3.444, 6.061], [2.34, 6.485, 8.045], [2.788, 10.224, 13.183], [10.319, 4.814, 11.707], [3.071, 0.785, 14.402], [1.194, 2.421, 5.343], [0.856, 8.887, 6.559], [7.357, 3.782, 10.034], [4.861, 2.137, 6.675], [2.404, 6.354, 6.416], [0.125, 1.775, 7.668], [9.38, 9.486, 10.833], [1.341, 10.381, 6.122], [5.27, 7.155, 8.292], [6.27, 3.005, 6.687], [5.158, 4.375, 8.536], [4.091, 3.081, 10.606], [1.582, 1.808, 11.442], [8.576, 0.841, 12.769], [3.773, 2.955, 5.768], [7.704, 4.504, 8.571], [0.053, 2.085, 11.714], [3.142, 7.203, 12.316], [3.962, 6.274, 6.047], [1.108, 8.76, 8.157], [2.572, 8.23, 10.098], [6.443, 4.4, 7.54], [5.823, 9.786, 6.59], [7.312, 9.922, 6.002], [7.244, 10.424, 10.618], [1.628, 7.661, 5.821], [5.88, 5.248, 12.495], [9.635, 3.358, 11.941], [0.986, 2.712, 8.648], [5.941, 8.342, 9.148], [6.418, 5.698, 6.548], [5.719, 9.681, 8.219], [3.955, 9.588, 12.278], [4.006, 0.623, 18.101], [4.353, 1.982, 8.226], [0.433, 1.247, 6.165], [5.031, 0.62, 6.117], [8.786, 10.09, 6.554], [8.204, 10.032, 11.92], [5.148, 8.248, 10.544], [6.316, 6.762, 12.659], [1.553, 7.498, 9.058], [9.752, 8.802, 6.291], [9.444, 0.815, 5.702], [1.853, 4.984, 5.726], [3.23, 4.061, 11.521], [0.631, 5.094, 10.318], [3.708, 8.287, 11.272], [7.679, 9.014, 13.008], [2.352, 2.965, 12.32], [9.094, 1.648, 14.041], [6.436, 2.498, 9.704], [0.121, 3.906, 9.295], [8.699, 10.322, 8.17], [7.554, 8.21, 9.276], [6.616, 4.674, 11.186], [0.558, 6.609, 13.873], [0.399, 6.599, 9.773], [1.745, 1.896, 9.831], [2.088, 3.343, 7.66], [2.22, 4.959, 10.632], [8.295, 9.643, 9.589], [4.951, 2.955, 9.304], [8.574, 3.144, 10.79], [9.165, 3.209, 13.486], [5.295, 6.881, 6.69], [3.089, 6.882, 15.081], [7.928, 0.64, 22.568], [7.6, 9.39, 20.754], [4.85, 5.649, 18.509], [7.583, 0.922, 17.064], [1.066, 7.67, 18.873], [10.369, 0.645, 22.517], [5.072, 9.396, 20.558], [1.862, 0.367, 12.034], [2.186, 4.325, 16.853], [1.238, 4.14, 21.043], [2.678, 4.139, 22.569], [5.119, 7.644, 22.516], [9.074, 5.89, 22.143], [8.62, 2.76, 17.888], [7.928, 4.14, 22.572], [2.351, 2.39, 20.755], [10.495, 2.258, 18.391], [7.348, 7.449, 16.826], [3.021, 6.089, 17.797], [7.48, 4.112, 16.926], [6.467, 0.741, 18.945], [2.678, 0.639, 22.569], [8.066, 1.504, 15.268], [6.004, 7.52, 18.832], [8.361, 7.32, 15.188], [7.6, 2.391, 20.756], [3.823, 5.889, 22.144], [3.824, 9.388, 22.143], [6.488, 4.141, 21.044], [8.774, 4.611, 15.602], [10.116, 6.164, 18.432], [10.502, 9.43, 18.403], [2.35, 9.39, 20.755], [0.657, 6.086, 16.688], [6.787, 9.508, 17.035], [10.534, 1.115, 14.601], [0.699, 4.221, 18.702], [1.459, 2.252, 16.931], [6.206, 4.138, 18.942], [3.648, 3.803, 18.363], [5.957, 5.649, 16.786], [4.931, 2.3, 18.454], [1.237, 0.64, 21.044], [9.074, 2.39, 22.145], [10.369, 4.145, 22.513], [10.323, 2.397, 20.559], [9.116, 8.022, 18.0], [7.929, 7.64, 22.568], [1.238, 7.64, 21.041], [9.074, 9.39, 22.144], [2.678, 7.638, 22.567], [10.322, 9.399, 20.557], [10.322, 5.899, 20.558], [5.207, 9.521, 18.38], [8.269, 5.718, 17.931], [9.453, 0.457, 17.627], [2.328, 7.669, 16.748], [2.35, 5.888, 20.754], [1.561, 0.655, 15.645], [6.488, 7.64, 21.043], [1.02, 0.63, 19.038], [6.487, 0.639, 21.042], [3.833, 4.462, 15.769], [7.601, 5.889, 20.757], [10.369, 7.645, 22.514], [1.204, 9.447, 16.748], [3.823, 2.389, 22.145], [5.073, 2.396, 20.56], [5.118, 4.144, 22.516], [5.119, 0.642, 22.515], [5.072, 5.899, 20.559], [1.098, 4.146, 15.145], [6.169, 2.449, 16.874], [2.098, 7.384, 13.655], [10.367, 5.38, 14.976], [7.114, 7.684, 13.909], [1.921, 9.122, 14.036], [3.903, 8.546, 17.333], [4.273, 4.929, 12.377], [6.015, 4.746, 14.091], [4.873, 5.789, 15.09], [5.859, 7.496, 15.225]]}, "run_times": ["melt and quench of 2 cells with the learned potential PET-MAD, 64 runs (155 atoms): 1,878 to 4,129 s each on 4 vCPUs (AMD EPYC, Intel Xeon).", "r²SCAN relaxation, 128 runs (155 atoms): 105 to 705 s each on 16 vCPUs (AMD EPYC, Intel Xeon).", "HSE06 single point, 4 runs (155 atoms): 358 to 824 s each on 16 vCPUs (AMD EPYC, Intel Xeon)."]}